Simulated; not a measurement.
{"formula": "KCr4VSe8", "space_group": "P-1", "property": "orbital make-up of the electronic states", "method": {"name": "r²SCAN, with Löwdin's projections of the states", "program": "our DFT code", "known_error": "In our tests on 61 crystals, our DFT code and VASP agreed within 0.05 eV on a centre and 1 point on a share nine times in ten, but another choice of orbitals often changes a share by 10 to 60% of itself, and typically moves a centre by 0.1 eV, or by 0.3 for an early metal's d and 0.7 for a metal's p."}, "notes": ["Our DFT code projects the states on free atoms' orbitals, made orthogonal by Löwdin's method, and our own script averages over energy, so counts and shares are approximate.", "A shell's centre is the mean energy of the middle 80% of its filled states, over all its element's atoms, and its marks are the means around their 10% and 90% points. Its count includes its share of the bonds, so a formally empty shell has one too.", "Energies are from the valence-band top, and states are counted down to −17 eV. A shell may have gaps between its marks, so its centre is a mean and needn't be a level. Weight in a distant band can pull a mark far out, and the centre too.", "The shares of the highest filled and the lowest empty state are means over any states that are degenerate with them. Those within 0.3 eV can differ, since a flatter band nearby can outweigh that state.", "The rest of the states lies in shells that aren't named, such as most elements' outer s, or in no orbital, as between the atoms. Most metals' empty p shells aren't projected on, so their neighbours' counts and shares take in part of that weight.", "These states are calculated without spin–orbit coupling, which would split Se 4p.", "The remaining notes are on the crystal's structure and ground state.", "r²SCAN can choose the wrong magnetic order, or give one to a crystal that really has none."], "caution": "The crystal's structure or ground state is in some doubt; see the notes after the results.", "values": {"filled_shells": {"K 3p": {"electrons_per_atom": 6.0, "centre_eV": -14.74, "lower_mark_eV": -14.9, "upper_mark_eV": -14.7}, "Cr 3d": {"electrons_per_atom": 4.7, "centre_eV": -2.47, "lower_mark_eV": -4.9, "upper_mark_eV": -1.2}, "V 3d": {"electrons_per_atom": 3.7, "centre_eV": -1.86, "lower_mark_eV": -4.9, "upper_mark_eV": -0.3}, "Se 4p": {"electrons_per_atom": 4.7, "centre_eV": -3.12, "lower_mark_eV": -5.1, "upper_mark_eV": -1.2}}, "shares_within_0.3_eV_of_the_valence_band_top_percent": {"Se 4p": 54, "V 3d": 32, "Cr 3d": 11, "the rest": 3}, "shares_within_0.3_eV_of_the_conduction_band_bottom_percent": {"V 3d": 57, "Cr 3d": 21, "Se 4p": 18, "the rest": 5}, "shares_of_the_highest_filled_state_percent": {"Se 4p": 57, "V 3d": 32, "Cr 3d": 8, "the rest": 2}, "shares_of_the_lowest_empty_state_percent": {"V 3d": 54, "Cr 3d": 29, "Se 4p": 10, "the rest": 6}, "other_spins_edge_below_the_valence_band_top_eV": 0.36, "other_spins_edge_above_the_conduction_band_bottom_eV": 0.55, "top_and_bottom_have_opposite_spins": false}, "structure": {"cell": {"a": 3.691, "b": 9.124, "c": 9.581, "alpha": 104.71, "beta": 100.29, "gamma": 90.13}, "sites": [["K", "1a", 0, 0, 0], ["Cr", "2i", 0.1632, 0.475, 0.3155], ["Cr", "2i", 0.2076, 0.835, 0.4092], ["V", "1e", 0.5, 0.5, 0], ["Se", "2i", 0.0784, 0.6549, 0.1527], ["Se", "2i", 0.2612, 0.3453, 0.5245], ["Se", "2i", 0.3243, 0.0113, 0.6603], ["Se", "2i", 0.4056, 0.6779, 0.8296]], "relaxed_in": "r²SCAN", "starting_structure": "a calculated one, made by putting other elements into a structure from the Materials Project or the Crystallography Open Database and relaxing it with the learned potential PET-OMat"}, "ground_state": {"method": "r²SCAN", "program": "our DFT code", "energy_above_hull_meV_per_atom": null, "magnetic_order": "ferromagnetic"}, "notes_on_the_results": {"notes": ["The highest energy at which K 3p holds most of the states is −14.62 eV, with no empty range between that and the next filled states.", "The remaining notes are on the crystal's structure and ground state.", "The crystal's relaxation began in space group C2/m with 14 atoms in the primitive cell, and didn't keep that symmetry.", "Without a U, the gap in r²SCAN of a compound with moments on an open d shell can be several times too narrow.", "The d electrons can settle in several states here, and a plain start needn't reach the lowest. So after a first relaxation and search of the magnetic orders, our DFT code searched for it, on coarse settings and with no symmetry imposed. The r²SCAN structure and order were then found again, starting from that search's orbitals. A lower state may still exist, as in a larger cell. The crystal isn't compared with competing phases, since their orbitals weren't searched in that way."]}, "run_times": {"this_property": ["Our DFT code, r²SCAN single point with density of states (14 atoms, 128 k-points, 630-point k-mesh for the density of states, spin-polarised): 3.5 min on 16 vCPUs (Intel Xeon)."]}}